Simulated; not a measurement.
{"formula": "Gd2Mo3O12", "space_group": "P-42_1m", "property": "band gap", "method": {"name": "HSE06, without phonons or spin–orbit coupling", "program": "dft", "known_error": "In our tests on 35 oxides of early transition metals to which it gave over 4 eV, HSE06's gap was always wider than the measured one, mostly an edge of absorption, by 1.0 eV on average."}, "notes": ["HSE06's band edges were sought on its k-mesh, at points where the ground state's bands lie at or near their edges, and where its own levels pointed to a narrower gap. So a place that symmetry doesn't fix is usually taken from those bands, and is only rough.", "HSE06 with spin–orbit coupling isn't set up here for magnets.", "Coordinates of k are in the reciprocal axes of the conventional cell.", "The remaining notes are on the crystal's structure and ground state.", "A real form can lie above another if it is made at high pressure or temperature. DFT can also misrank two forms, as r²SCAN puts rutile above anatase, and hcp Co above bcc.", "r²SCAN can choose the wrong magnetic order, or give one to a crystal that really has none."], "caution": "The crystal's structure or ground state is in some doubt; see the notes after the results.", "structure": {"cell": {"a": 7.436, "c": 10.67}, "sites": [["Gd", "4e", 0.1874, 0.6874, 0.2616], ["Mo", "2a", 0, 0, 0], ["Mo", "4e", 0.2075, 0.7075, 0.6445], ["O", "4e", 0.1952, 0.6952, 0.4807], ["O", "4e", 0.3725, 0.8725, 0.6899], ["O", "8f", 0.0021, 0.2255, 0.7038], ["O", "8f", 0.0404, 0.8113, 0.0958]], "relaxed_in": "r²SCAN", "starting_structure": "a calculated one from the Materials Project"}, "values": {"band_gap_eV": 5.09, "gap_type": "indirect, but nearly direct", "valence_top_at": "near k = (0.33, 0.33, 0.44)", "conduction_bottom_at": "Γ", "least_direct_gap_eV": 5.1, "least_direct_gap_at": "Γ", "band_gap_with_spin_orbit_eV": null}, "ground_state": {"method": "r²SCAN", "program": "dft", "energy_above_hull_meV_per_atom": 10, "band_gap_eV": 4.03, "magnetic_order": "antiferromagnetic", "kind_of_order_is_decided_in_this_method": false}, "notes_on_the_results": {"notes": ["The remaining notes are on the crystal's structure and ground state.", "The crystal lies 10 meV per atom above another structure of this formula, a measured one (COD 4002087) in space group C2/c.", "The magnetic order is undecided, since the lowest states are too close to rank with confidence."]}, "run_times": {"this_property": ["HSE06 single point with band energies (34 atoms, 8 k-points, bands at 2 k-points, spin-polarised): 6.4 min on 16 vCPUs (Intel Xeon)."]}}